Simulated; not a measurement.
{"property": "capture of carriers at a defect's level", "host": "wurtzite GaN", "formula": "GaN", "space_group": "P6_3mc", "defect": "Cd on a site of Ga next to Sn on a site of Ga", "symbol": "Cd_Ga–Sn_Ga", "level": "(+1/0)", "series": ["Capture at the levels of Cd_Ga–Sn_Ga in wurtzite GaN", "Capture at the (+1/0) level of Cd_Ga in wurtzite GaN, alone and with a neighbouring defect", "Capture at the (+1/0) level of Sn_Ga in wurtzite GaN, alone and with a neighbouring defect"], "method": "Every value is calculated by DFT, and not measured, in our plane-wave PAW DFT code. Each is under its method's name: the screened hybrid HSE06; DD-r²SCAN, which is r²SCAN with a share of 1/ε∞ = 0.184 of unscreened exact exchange; the middle-range hybrid HISS; or plain r²SCAN, whose gap is too narrow. The cell has 156 sites, on r²SCAN's lattice, with one mean-value k-point and smooth cutoffs centred on 480 eV (HSE06 and HISS) and 510 eV (DD-r²SCAN and r²SCAN). Each charge's start came from a search of many sites, shapes and spins in r²SCAN and HSE06, on an earlier build. HSE06 relaxed those starts. To find two states that a downhill path joins, one charge's structure is then given the other charge and relaxed. Each method relaxed both states at those spins, and followed each along the line through the minima, with closed shells kept unpolarised. Lower electronic states were searched for at both minima's structures, and not at the other points. The points take a looser SCF tolerance than the default, which moved a test's energy by under 0.2 meV. Where the carrier leaves its orbital on the defect, the difference of the two curves is extended as a straight line. Levels have Kumagai and Oba's correction (Phys. Rev. B 89, 195205), and count from that method's own band edges. The ions beyond the cell are added, as a second vibration that a point charge displaces, to the relaxation energies, Huang–Rhys factors, light, barriers and cross-sections. Cross-sections follow Alkauskas, Yan and Van de Walle (Phys. Rev. B 90, 075202), on each method's anharmonic curves. All take HSE06's electron–phonon coupling with the bands within 26 meV of the edge, uncorrected for the cell's charge, and a point charge's Sommerfeld factor at HSE06's harmonic mean mass. That analysis is by our own code. There is no spin–orbit coupling, dispersion term, vibrational entropy or narrowing of the gap by vibrations.", "lab_check": {"result": "This kind missed most of the marks that were set before it was compared with measurements. Only its levels passed. The figures are HSE06's, mostly for Si, Ge and GaN, and no gate oxide or silicon nitride was checked.", "levels": "Passed in HSE06 and DD-r²SCAN, and missed in the other two. 55 of 57 were found, and missed by 0.13 eV on average (10% of the gap), and by up to 0.67. DD-r²SCAN's missed by 0.13, HISS's by 0.18 and r²SCAN's by 0.28. Differences within a host missed by 0.14 eV, which is 90% of their mean size, though those over 0.2 eV had the right sign in 93% of pairs. The only three in oxides (Ga₂O₃ and ZnO) were all about 0.4 eV too shallow (34 to 71% of their depth). HSE06's gaps of GaN and AlN are 8% too narrow, and the other hybrids' 5 to 16% too wide. Oxides' gaps may be further off.", "relaxation_energies": "Missed. 20 were too large by 0.17 eV on average (53% of the measured mean), as an offset and not a factor, and the other hybrids' were larger still. In GaN about 0.07 eV of that comes from how the measured ones are defined. Changes within a host were good to 28%, and those over 0.1 eV had the right sign in 96% of pairs. Ten phonon energies were 37% too low, largely as they leave out the ions beyond the cell.", "light": "Missed. All 16 energies were too low, by 0.45 eV on average (17%; DD-r²SCAN's missed by 12% and HISS's by 11%) and by up to 1.3 in ZnO, though changes over 0.2 eV within a host all had the right sign. Ten widths in GaN were within 11% on average, but their order was unreliable.", "cross_sections": "Missed badly. 30 of 44 got a value. The 16 that release under three times their relaxation energy were off by a median factor of 10, and by up to 10⁵. The other 14 were off by a median factor of about 6,000, and by up to 10¹⁰ or more, nearly all too low, as were all 7 at attractive centres.", "barriers": "Missed. The cross-sections' own had a value for only 11, which missed by 0.02 eV on average, or as much as their size. Of the 16 classical barriers on the curves, 8 were under 0.1 eV, and the rest were 0.12 to 2.3 eV. So a high barrier or a small cross-section here doesn't show that the real capture is slow."}, "known_error": "A random sample, of 69 levels of 25 defects, was repeated in HSE06 in a cell about twice as large, at one k-point. In gaps over 2 eV the levels moved by 0.3% of the gap on average, the relaxation energies by 1.5% of their mean and the barriers by 5% of theirs. In narrower gaps those were 1.3%, 7% and 27%, the last mostly in a few cases. Cross-sections typically moved under twofold, but at worst by over 10⁵ (in Ge). By the later, fuller set of those repeats, about one in nine distances between the minima, and one in seven Huang–Rhys factors, moved by 10% or more. Searching 26 crossings in all coordinates changed their barriers by about 20% of their mean, and lowered 5 by over 0.1 eV. In a small cell, VASP's HSE06 repeated 172 sums of the two relaxation energies to 0.3% of their mean in the wider gaps, and to 0.5% in the narrower. In one more it ended in another electronic state, and was 55% higher. A barrier that rests on an extended curve is rough. Searching 61 defects again, with three times the random moves, found a lower state at 7 of their 183 stable charges (4%).", "definitions": "Q is the mass-weighted distance along the straight line from the higher charge's minimum (x = 0) to the lower's (x = 1). A charge's relaxation energy is its energy at the other's structure above its own minimum. Its phonon energy is from the cell's curvature along Q about that minimum, and its Huang–Rhys factor counts the phonons in its relaxation. A barrier on the curves is the least classical energy at which the two states meet, with the carrier at its band's edge. Tunnelling or a crossing off the line can make a real activation energy far lower, and a repulsive centre's field adds to it. Marcus's is (released − λ)²/4λ, for the mean relaxation energy λ, where the two are within twofold. A capture is inverted if it releases more than the final charge's relaxation energy. Light's energies are vertical ones, between the level and that band's edge. They're given where they lie in the gap and both charges keep the carrier on the defect, and don't show that it glows. A width is at half height, for a Gaussian. It takes one vibration along the line for all those in the cell, and so is narrower than they would give wherever soft and stiff ones both take part. A cross-section is for direct capture by many phonons alone, into one final structure, and is the coefficient over √(3kT/m), with the density-of-states mass. It leaves out capture through excited or hydrogen-like states, other vibrations, Auger capture and light, so a real one can be far larger. The carrier is taken to be in its band, though many oxides trap holes by themselves. A host's atom between the sites, with an empty site beside it, has sometimes just swung aside by about 1 Å, with its bonds whole. A small v is a vacancy.", "notes_with_values_in_HSE06_unless_they_name_another_method": ["Some of these results are doubtful; see the notes after them."], "band_gap_eV": {"HSE06": 3.21, "DD-r²SCAN": 3.69, "HISS": 4.06, "r²SCAN": 2.36}, "level_above_valence_band_eV": {"HSE06": 0.1, "DD-r²SCAN": 0.36, "HISS": 0.38, "r²SCAN": -0.11}, "distance_between_the_minima_u½Å": {"HSE06": 1.36, "DD-r²SCAN": 1.49, "HISS": 1.76, "r²SCAN": 0.54}, "longest_move_of_an_atom_Å": {"HSE06": 0.07, "DD-r²SCAN": 0.08, "HISS": 0.1, "r²SCAN": 0.02}, "part_of_each_relaxation_energy_from_ions_beyond_the_cell_eV": 0.14, "states": [{"charge": 1, "net_spin_μB": 1, "structure_in_HSE06": "One Cd lies on a 4-fold site of Ga, with 4 N at 2.13 to 2.26 Å. One Sn lies on a 4-fold site of Ga, with 4 N at 2.02 to 2.05 Å. Those two atoms are 3.23 Å apart.", "relaxation_is_a_rough_one_from_an_extended_curve_in": "HSE06 and DD-r²SCAN", "relaxation_energy_eV": {"HSE06": 0.33, "DD-r²SCAN": 0.39, "HISS": 0.53, "r²SCAN": 0.17}, "phonon_energy_meV": {"HSE06": 31, "DD-r²SCAN": 32, "HISS": 33, "r²SCAN": 30}, "Huang_Rhys_factor": {"HSE06": 7.6, "DD-r²SCAN": 9.3, "HISS": 13.0, "r²SCAN": 2.6}}, {"charge": 0, "net_spin_μB": 0, "structure_in_HSE06": "One Cd lies on a 4-fold site of Ga, with 4 N at 2.16 to 2.20 Å. One Sn lies on a 4-fold site of Ga, with 4 N at 2.00 to 2.04 Å. Those two atoms are 3.27 Å apart.", "relaxation_energy_eV": {"HSE06": 0.46, "DD-r²SCAN": 0.52, "HISS": 0.66, "r²SCAN": 0.19}, "phonon_energy_meV": {"HSE06": 39, "DD-r²SCAN": 39, "HISS": 39, "r²SCAN": 38}, "Huang_Rhys_factor": {"HSE06": 9.8, "DD-r²SCAN": 11.0, "HISS": 15.0, "r²SCAN": 2.9}}], "electron_capture": {"reaction": "Cd_Ga–Sn_Ga(+1) + e⁻ → Cd_Ga–Sn_Ga(0)", "centre": "attractive", "energy_released_eV": {"HSE06": 3.11, "DD-r²SCAN": 3.33, "HISS": 3.68, "r²SCAN": 2.47}, "barrier_rests_on_an_extended_curve_in": "r²SCAN", "barrier_on_the_curves_eV": {"HSE06": "over 2.5", "DD-r²SCAN": "over 2.5", "HISS": "over 2.5", "r²SCAN": "over 2.5"}, "Marcus's_barrier_eV": {"HSE06": "over 2.5", "DD-r²SCAN": "over 2.5", "HISS": "over 2.5", "r²SCAN": "over 2.5"}, "emitted_light_eV": {"HSE06": 2.65, "DD-r²SCAN": 2.81, "HISS": 3.02, "r²SCAN": 2.28}, "its_width_at_0_K_eV": {"HSE06": 0.39, "DD-r²SCAN": 0.4, "HISS": 0.43, "r²SCAN": 0.29}, "doubts_on_the_cross_section": "In HSE06 the capture releases over three times its relaxation energy, where one vibration gives far too little, and other routes usually take over. An attractive centre often captures much faster through its hydrogen-like states.", "direct_multiphonon_cross_section_at_300_K_cm²": {"HSE06": "under 1e-24", "DD-r²SCAN": "under 1e-24", "HISS": "under 1e-24", "r²SCAN": "under 1e-24"}, "in_HSE06": {"coupling_eV_per_u½Å": 0.0053, "coupling_taken_at": "Cd_Ga–Sn_Ga(+1)", "Sommerfeld_factor_at_300_K": 7.4}}, "hole_capture": {"reaction": "Cd_Ga–Sn_Ga(0) + h⁺ → Cd_Ga–Sn_Ga(+1)", "centre": "neutral", "energy_released_eV": {"HSE06": 0.1, "DD-r²SCAN": 0.36, "HISS": 0.38, "r²SCAN": -0.11}, "barrier_rests_on_an_extended_curve_in": "DD-r²SCAN", "barrier_on_the_curves_eV": {"HSE06": 0.05, "DD-r²SCAN": 0.0, "HISS": 0.01}, "Marcus's_barrier_eV": {"HSE06": 0.05, "DD-r²SCAN": 0.01, "HISS": 0.02, "r²SCAN": 0.12}, "absorbed_light_that_frees_the_carrier_eV": {"HSE06": 0.56, "DD-r²SCAN": 0.88, "HISS": 1.04, "r²SCAN": 0.09}, "direct_multiphonon_cross_section_at_300_K_cm²": {"HSE06": 2e-16, "DD-r²SCAN": 1.3e-15, "HISS": 1e-15, "r²SCAN": 1.2e-18}, "its_range_among_the_hybrids_in_decades": 0.8, "in_HSE06": {"coupling_eV_per_u½Å": 0.012, "coupling_taken_at": "Cd_Ga–Sn_Ga(+1)", "Sommerfeld_factor_at_300_K": 1.0, "coefficient_at_300_K_cm³_per_s": 2e-09, "cross_section_cm²": {"150 K": 2.5e-16, "450 K": 1.9e-16}, "its_activation_energy_near_300_K_eV": -0.01}}, "agreement_between_methods": {"the_level_lies": {"in the gap's lower half": "HSE06, DD-r²SCAN and HISS", "outside the gap": "r²SCAN"}, "the_lower_barrier_on_the_curves_is": {"the hole's": "HSE06, DD-r²SCAN, HISS and r²SCAN"}, "the_electron's_capture_is": {"inverted": "HSE06, DD-r²SCAN, HISS and r²SCAN"}, "the_hole's_capture_is": {"not inverted": "HSE06, DD-r²SCAN, HISS and r²SCAN"}, "range_of_λ_among_the_hybrids_as_percent_of_its_mean": 41}, "atoms_in_HSE06": {"orbital_that_takes_the_carrier": "By Löwdin's projections at x = 0.5 and one k-point, which can make like atoms differ, it has 43% on N7 (mostly p), 6% on N5 (mostly p), 5% on Cd1 (mostly d), 5% on N6 (mostly p), 5% on N9 (mostly p) and 5% on N8 (mostly p), and 9% on the half of the atoms that is furthest from the defect.", "bonds_and_near_distances_that_change_most_Å_from_+1_to_0": ["N7–Cd1 2.257 → 2.156", "Ga3–N7 1.951 → 1.896", "N7–Ga1 1.950 → 1.898", "N7–Ga2 1.950 → 1.898", "N6–Cd1 2.134 → 2.168", "N5–Cd1 2.133 → 2.167"], "columns": "atom | place at x = 0, in Å from the defect's middle | move to x = 1, in Å | moments at x = 0 and 1, in μB | Bader charges likewise", "nearest_atoms": ["Cd1 | -0.83 0.48 1.30 | 0.00 0.00 0.07 | 0.07 0.00 | 1.03 1.01", "Sn1 | 0.83 -0.48 -1.30 | -0.01 0.01 0.00 | 0.00 0.00 | 2.07 2.08", "N1 | 0.98 -0.57 0.72 | 0.01 -0.01 -0.02 | 0.02 0.00 | -1.62 -1.64", "N2 | 2.49 0.50 -1.96 | 0.00 0.00 -0.01 | 0.00 0.00 | -1.67 -1.67", "N3 | 0.81 -2.40 -1.96 | 0.00 0.00 -0.01 | 0.00 0.00 | -1.67 -1.67", "N4 | -0.86 0.50 -1.92 | 0.00 0.00 -0.02 | 0.00 0.00 | -1.66 -1.66", "N5 | -2.56 -0.57 0.63 | 0.00 0.00 -0.03 | 0.05 0.00 | -1.62 -1.65", "N6 | -0.78 2.50 0.63 | 0.00 0.00 -0.03 | 0.05 0.00 | -1.62 -1.65", "N7 | -0.79 0.45 3.55 | 0.00 0.00 -0.03 | 0.51 0.00 | -1.35 -1.66", "Ga1 | -0.78 2.36 3.94 | 0.00 -0.06 0.01 | 0.01 0.00 | 1.69 1.69", "Ga2 | -2.44 -0.51 3.94 | 0.06 0.03 0.01 | 0.01 0.00 | 1.69 1.69", "Ga3 | 0.87 -0.50 3.94 | -0.05 0.03 0.01 | 0.01 0.00 | 1.69 1.70", "N8 | -0.79 2.30 5.89 | 0.00 0.01 0.02 | 0.05 0.00 | -1.67 -1.69", "N9 | 0.81 -0.47 5.88 | 0.01 -0.01 0.02 | 0.05 0.00 | -1.66 -1.69"]}, "curves_in_HSE06": {"columns": "x | Q in u½Å | the cell's energy in eV above its own minimum, of Cd_Ga–Sn_Ga(+1) | of Cd_Ga–Sn_Ga(0). Brackets mark a point that the curve leaves out, as one charge's electrons are changing their state there or before it, and a dash one that wasn't obtained.", "points": ["-3.39 | -4.62 | 2.590 | 5.278", "-2.47 | -3.38 | 1.395 | 3.441", "-1.63 | -2.22 | 0.602 | 2.036", "-0.82 | -1.12 | 0.152 | 1.015", "0.00 | 0.00 | 0.000 | 0.317", "0.25 | 0.34 | 0.013 | 0.180", "0.50 | 0.68 | 0.050 | 0.081", "0.75 | 1.02 | 0.106 | 0.020", "1.00 | 1.36 | (0.161) | 0.000", "1.66 | 2.26 | (0.351) | 0.147", "2.32 | 3.17 | (0.837) | 0.612", "2.97 | 4.06 | (1.645) | 1.413", "3.64 | 4.97 | – | 2.616"]}, "host_crystal": {"primitive_cell_Å": ["3.1839 0.0000 0.0000", "-1.5920 2.7574 0.0000", "0.0000 0.0000 5.1846"], "supercell_matrix": [[3, -1, 1], [-2, -3, 2], [1, -2, -2]], "nearest_image_Å": 12.6, "means_over_directions_in_r²SCAN": {"optical_permittivity": 5.43, "static_permittivity": 9.95, "mean_longitudinal_optical_phonon_meV": 91}, "masses_of_one_band_and_valley_in_HSE06": {"electron": {"density_of_states": 0.2, "harmonic_mean": 0.2}, "hole": {"density_of_states": 1.4, "harmonic_mean": 0.51}}}, "notes_on_the_results": {"notes_with_values_in_HSE06_unless_they_name_another_method": ["In r²SCAN the level lies outside the gap, so one of the two charges would give up its carrier to a band.", "In r²SCAN part of the carrier's orbital lies far from the defect's middle, so its values may depend on the cell's size."]}, "run_times": ["HSE06 relaxation and search for lower electronic states in our DFT code, 3 runs (156 atoms): 20 to 29 s each on one H100.", "HSE06 in our DFT code: both charges' relaxations, the points of both curves, and the searches for lower electronic states (156 atoms): 177 s on one H100.", "HSE06 relaxation of the perfect supercell, and band edges in the primitive cell, in our DFT code (156 atoms): 19 s on one H200.", "HSE06 electron–phonon couplings with the band edges in our DFT code (156 atoms): 126 s on one H100.", "DD-r²SCAN in our DFT code: both charges' relaxations, the points of both curves, and the searches for lower electronic states (156 atoms): 215 s on one H100.", "DD-r²SCAN relaxation of the perfect supercell, and band edges in the primitive cell, in our DFT code (156 atoms): 17 s on one H200.", "HISS in our DFT code: both charges' relaxations, the points of both curves, and the searches for lower electronic states (156 atoms): 235 s on one H100.", "HISS relaxation of the perfect supercell, and band edges in the primitive cell, in our DFT code (156 atoms): 28 s on one H200.", "r²SCAN in our DFT code: both charges' relaxations, the points of both curves, and the searches for lower electronic states (156 atoms): 743 s on 32 vCPUs (AMD EPYC 9755).", "r²SCAN relaxation of the perfect supercell, and band edges in the primitive cell, in our DFT code (156 atoms): 12 s on one H200."]}